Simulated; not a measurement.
{"formula": "La3InS6", "space_group": "P2_12_12", "property": "surface energy and band edges", "of": {"face": "(1 0 0)", "termination": "S, with half a plane of La at 1.01 Å, LaS at 1.89 Å and S at 2.93 Å beneath it as cut"}, "method": {"name": "r²SCAN on a slab", "program": "dft"}, "notes": ["The cut isn't flat, but goes round some atoms.", "The cut breaks 17.3 La–S (2.90 to 3.22 Å) bonds per nm², for the two new faces together.", "The slab is bare and stoichiometric. A learned potential (PET-OMat) chose its cut and starting positions, from which r²SCAN relaxed it, with its middle held.", "The remaining notes are on the crystal's structure and ground state.", "The gap in r²SCAN is typically 20 to 30% too narrow, by our tests."], "caution": "Some of these results are doubtful; see the notes after them.", "structure": {"cell": {"a": 14.012, "b": 17.003, "c": 4.09}, "sites": [["La", "4c", 0.0355, 0.2203, 0.2474], ["La", "4c", 0.1914, 0.6421, 0.2463], ["La", "4c", 0.2486, 0.3899, 0.2427], ["In", "2a", 0, 0, 0.9244], ["In", "2b", 0, 0.5, 0.7462], ["S", "4c", 0.0193, 0.3984, 0.2461], ["S", "4c", 0.103, 0.912, 0.2628], ["S", "4c", 0.1058, 0.1068, 0.7489], ["S", "4c", 0.114, 0.7432, 0.7476], ["S", "4c", 0.1767, 0.2823, 0.7447], ["S", "4c", 0.1861, 0.5168, 0.7459]], "relaxed_in": "r²SCAN", "starting_structure": "a measured one from the Crystallography Open Database", "slab": {"atoms": 80, "thickness_A": 28.0, "surface_cell": {"a": 4.09, "b": 17.0, "gamma": 90.0}}}, "values": {"surface_energy_J_per_m2": null, "ionisation_energy_eV": null, "electron_affinity_eV": null}, "ground_state": {"method": "r²SCAN", "program": "dft", "energy_above_hull_meV_per_atom": 0, "magnetic_order": "none"}, "notes_on_the_results": {"notes": ["More than 3.5 Å below the face, neighbouring atoms move 0.7 Å against each other as the slab relaxes, so it may no longer be a piece of this crystal. So its figures are unreliable, and none is given as a value."], "on_the_method": {"known_error": "None applies, since it gives no value."}}, "run_times": {"this_property": ["The learned potential PET-OMat, first guess at the structure, which DFT may not use (40 atoms): 11 s on 4 vCPUs (AMD EPYC).", "The learned potential PET-OMat, screening and relaxations of candidate slabs, 5 runs: from 96 s (at most 128 atoms, 1 face) to 8.1 min (at most 128 atoms, 12 faces) on 16 vCPUs, summing to 16 min.", "r²SCAN relaxation in a fixed cell, 5 runs (4 k-points, cell with vacuum): from 32 s (40 atoms, 5 steps) to 4.4 min (160 atoms, 7 steps) on 16 vCPUs (AMD EPYC), summing to 10 min.", "r²SCAN single point, 19 runs: from 19 s (40 atoms, 20 k-points) to 6.4 min (80 atoms, 42 k-points, cell with vacuum) on 16 vCPUs (AMD EPYC), summing to 34 min.", "r²SCAN single point (40 atoms, 15 k-points): 40 s on 4 vCPUs (AMD EPYC).", "r²SCAN single point, 3 runs (cell with vacuum): from 6.0 min (120 atoms, 28 k-points) to 8.3 min (160 atoms, 21 k-points) on 32 vCPUs (AMD EPYC), summing to 20 min.", "r²SCAN single point with band energies, 3 runs: from 21 s (40 atoms, 24 k-points, bands at 1 k-point) to 7.0 min (160 atoms, 6 k-points, bands at 14 k-points, cell with vacuum) on 16 vCPUs (AMD EPYC), summing to 11 min.", "r²SCAN single point with band energies (40 atoms, 10 k-points, bands at 1 k-point): 38 s on 4 vCPUs (AMD EPYC).", "HSE06 single point (40 atoms, 6 k-points): 37 s on 32 vCPUs (AMD EPYC).", "HSE06 single point (80 atoms, 2 k-points, cell with vacuum): 2.5 min on 16 vCPUs (AMD EPYC).", "Together these used 31 vCPU-hours.", "These runs were for 6 cuts of its faces together."]}}